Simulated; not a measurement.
{"formula": "Sc5Bi2As", "space_group": "Pnma", "property": "electric field gradients and quadrupole couplings", "method": {"name": "r²SCAN", "program": "dft", "known_error": "In our tests on 74 crystals, none a known magnet or with a U, 83 quadrupole couplings lay typically 10% from the measured ones, but small ones can be far off, and in four salts with nearly degenerate d orbitals Fe's Mössbauer splittings were mostly 1.6 to 3 times too large."}, "notes": ["The gradients are for atoms at rest. Vzz is the tensor's principal value of largest size. A coupling is the size of eQVzz/h, for the isotope's tabulated quadrupole moment Q (Stone, IAEA, INDC(NDS)-0833, 2021, and for Bi arXiv:2503.19488). A site's number counts its element's sites in the structure's order. The gradients are calculated with harder PAW data than usual, which can change the gradients at elements other than Bi by about a tenth.", "Spin–orbit coupling is left out, which can move the gradients at and beside Bi. In our tests it moved some heavy elements' by next to nothing, and Bi's in Bi₂Se₃ by over half.", "The gradients are those of the magnetic state, whose order, uneven filling of the orbitals or slight distortion can give a site a gradient or an asymmetry that the structure's symmetry forbids. Where it makes a site's atoms differ, the largest is given. An NQR line leaves out the hyperfine field of that order, which would split it."], "caution": "Some of these results are doubtful; see the notes after them.", "values": {"sites": {"Sc1": {"Vzz_1e21_V_per_m2": -2.36, "asymmetry": 0.76, "isotope": "45Sc", "quadrupole_coupling_size_MHz": 12.5, "highest_NQR_line_MHz": 2.52}, "Sc2": {"Vzz_1e21_V_per_m2": 1.59, "asymmetry": 0.79, "isotope": "45Sc", "quadrupole_coupling_size_MHz": 8.46, "highest_NQR_line_MHz": 1.69}, "Sc3": {"Vzz_1e21_V_per_m2": -3.9, "asymmetry": 0.19, "isotope": "45Sc", "quadrupole_coupling_size_MHz": 20.8, "highest_NQR_line_MHz": 4.43}, "Sc4": {"Vzz_1e21_V_per_m2": -3.04, "asymmetry": 0.51, "isotope": "45Sc", "quadrupole_coupling_size_MHz": 16.2, "highest_NQR_line_MHz": 3.38}, "Bi": {"Vzz_1e21_V_per_m2": -12.8, "asymmetry": 0.73, "Vzz_axis": "at 40° to its shortest bond (to Sc)", "isotope": "209Bi", "quadrupole_coupling_size_MHz": 131, "highest_NQR_line_MHz": 20.9}, "As": {"Vzz_1e21_V_per_m2": 4.04, "asymmetry": 0.49, "isotope": "75As", "quadrupole_coupling_size_MHz": 30.4, "highest_NQR_line_MHz": 15.8}}}, "structure": {"cell": {"a": 11.314, "b": 8.61, "c": 7.532}, "sites": [["Sc", "4c", 0.0019, 0.25, 0.0349], ["Sc", "4c", 0.209, 0.25, 0.3445], ["Sc", "4c", 0.2923, 0.25, 0.8622], ["Sc", "8d", 0.0615, 0.0579, 0.6829], ["Bi", "8d", 0.1739, 0.5101, 0.0713], ["As", "4c", 0.4773, 0.25, 0.0872]], "relaxed_in": "r²SCAN", "starting_structure": "a guess, made by putting other elements into another crystal's structure, and relaxing or resizing it with learned potentials"}, "ground_state": {"method": "r²SCAN", "program": "dft", "energy_above_hull_meV_per_atom": 0, "magnetic_order": "ferromagnetic", "kind_of_order_is_decided_in_this_method": false}, "notes_on_the_results": {"notes": ["By Löwdin's projections, Bi's p orbital along the axis of Vzz holds 1.36 electrons, and the two across it 1.34 each on average. These counts move charge from anions to cations, so they compare only between sites with like neighbours, and to about 0.03 electron. In our tests an imbalance of under 0.2 electron followed the gradient poorly.", "At Sc1, Sc2, Sc3, Sc4 and As, a coarser mesh of k-points may change the gradient by up to a quarter, or by 0.04 × 10²¹ V/m² where it is small.", "The remaining notes are on the crystal's structure and ground state.", "The magnetic order is undecided, since the lowest states are too close to rank with confidence. DFT often gives a metal weak moments that the real one lacks, so this one's may not be real."]}, "run_times": {"this_property": ["r²SCAN single point with electric field gradients, 2 runs (32 atoms, spin-polarised, 800 eV cutoff): 5.9 min (72 k-points) and 8.4 min (144 k-points) on 16 vCPUs (Intel Xeon).", "r²SCAN single point (32 atoms, 120 k-points, spin-polarised): 3.0 min on 16 vCPUs (Intel Xeon).", "Together these used 4.6 vCPU-hours."]}}